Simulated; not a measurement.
{"formula": "Ca2SiO4", "space_group": "Pnma", "property": "phonon spectrum", "method": {"name": "harmonic phonons by finite displacements in r²SCAN", "program": "Our DFT code for the forces and phonopy 4.13 for the interpolation, with our own scripts for the force constants and sums", "known_error": "In our tests of r²SCAN, 11 of 136 crystals with a measured structure had an imaginary mode, and in 7 crystals whose lowest mode was at 20i to 73i cm⁻¹, VASP's lay within 9 cm⁻¹ of it."}, "notes": ["The force constants are from frozen waves at 8 distinct wavevectors, on a superlattice that is at least 10 Å across.", "The LO–TO splitting is from Born charges and ε∞ found by perturbation theory in our DFT code with r²SCAN.", "The optical frequencies at Γ are without the shift of the longitudinal modes.", "The zone's boundary is listed only where a wave doubles the cell.", "The dispersion's lines are in the reciprocal axes of the conventional cell, and run from Γ up to the wave that doubles the primitive cell. A point with * is interpolated, which is least sure for the lowest branches, and can make a real mode imaginary. At ζ = 0 the longitudinal modes have their shift for that direction.", "A negative frequency is an imaginary one.", "Wavevectors q are in the reciprocal axes of the conventional cell.", "The remaining notes are on the crystal's structure and ground state.", "A crystal with this formula and space group has been made, but this one began from another, predicted structure, and needn't have the same arrangement of atoms.", "The gap in r²SCAN is typically 20 to 30% too narrow, by our tests."], "caution": "Some of these results are doubtful; see the notes after them.", "values": {"has_imaginary_modes": true, "most_imaginary_frequency_cm-1": -53, "most_imaginary_at": "q = (1/2, 0, 1/2)", "highest_frequency_cm-1": 1017, "optical_frequencies_at_gamma_cm-1": [-30, 29, 45, 48, 70, 76, 115, 123, 129, 132, 134, 142, 144, 146, 176, 183, 184, 194, 195, 198, 200, 217, 222, 227, 227, 233, 235, 247, 249, 249, 259, 268, 270, 283, 290, 295, 297, 300, 303, 304, 311, 314, 317, 332, 341, 385, 399, 399, 407, 409, 415, 416, 428, 496, 501, 505, 511, 516, 516, 519, 525, 528, 549, 550, 553, 827, 828, 830, 833, 866, 868, 878, 908, 908, 909, 922, 932, 934, 950, 968, 980], "highest_longitudinal_frequency_at_gamma_cm-1": 1017, "frequencies_at_zone_boundary_cm-1": {"q = (1/2, 0, 1/2)": [-53, -53, 63, 63, 76, 76, 104, 104, 111, 111, 130, 130, 136, 136, 147, 147, 149, 149, 160, 160, 180, 180, 191, 191, 203, 203, 223, 223, 258, 258, 259, 259, 264, 264, 266, 266, 278, 278, 285, 285, 292, 292, 306, 306, 318, 318, 348, 348, 407, 407, 415, 415, 424, 424, 429, 429, 494, 494, 521, 521, 529, 529, 533, 533, 537, 537, 540, 540, 838, 838, 841, 841, 881, 881, 888, 888, 926, 926, 941, 941, 942, 942, 974, 974], "q = (0, 0, 1/2)": [-52, -52, 49, 49, 80, 80, 88, 88, 113, 113, 123, 123, 129, 129, 143, 143, 153, 153, 173, 173, 190, 190, 194, 194, 207, 207, 230, 230, 237, 237, 246, 246, 256, 256, 276, 276, 286, 286, 293, 293, 296, 296, 314, 314, 323, 323, 336, 336, 403, 403, 414, 414, 420, 420, 431, 431, 498, 498, 516, 516, 529, 529, 530, 530, 539, 539, 546, 546, 834, 834, 846, 846, 876, 876, 893, 893, 925, 925, 940, 940, 942, 942, 974, 974], "q = (1/2, 0, 0)": [-9, -9, 48, 48, 74, 74, 83, 83, 112, 112, 129, 129, 143, 143, 144, 144, 169, 169, 177, 177, 196, 196, 202, 202, 206, 206, 215, 215, 227, 227, 245, 245, 261, 261, 267, 267, 286, 286, 298, 298, 305, 305, 311, 311, 318, 318, 377, 377, 399, 399, 404, 404, 416, 416, 416, 416, 499, 499, 515, 515, 516, 516, 523, 523, 543, 543, 550, 550, 827, 827, 832, 832, 873, 873, 908, 908, 909, 909, 926, 926, 960, 960, 982, 982], "q = (1/2, 1/2, 1/2)": [25, 25, 25, 25, 100, 100, 100, 100, 130, 130, 130, 130, 155, 155, 155, 155, 183, 183, 183, 183, 191, 191, 191, 191, 227, 227, 227, 227, 237, 237, 237, 237, 268, 268, 268, 268, 273, 273, 273, 273, 306, 306, 306, 306, 322, 322, 322, 322, 407, 407, 407, 407, 439, 439, 439, 439, 502, 502, 502, 502, 516, 516, 516, 516, 548, 548, 548, 548, 840, 840, 840, 840, 885, 885, 885, 885, 926, 926, 926, 926, 968, 968, 968, 968], "q = (0, 1/2, 1/2)": [40, 40, 82, 82, 100, 100, 107, 107, 119, 119, 134, 134, 145, 145, 159, 159, 176, 176, 180, 180, 189, 189, 203, 203, 204, 204, 219, 219, 237, 237, 240, 240, 249, 249, 261, 261, 279, 279, 284, 284, 300, 300, 315, 315, 335, 335, 340, 340, 405, 405, 411, 411, 422, 422, 436, 436, 499, 499, 502, 502, 515, 515, 522, 522, 540, 540, 556, 556, 835, 835, 847, 847, 874, 874, 893, 893, 925, 925, 931, 931, 954, 954, 976, 976], "q = (0, 1/2, 0)": [43, 43, 62, 62, 92, 92, 105, 105, 127, 127, 134, 134, 167, 167, 171, 171, 173, 173, 185, 185, 197, 197, 203, 203, 213, 213, 214, 214, 226, 226, 242, 242, 243, 243, 259, 259, 287, 287, 300, 300, 305, 305, 316, 316, 332, 332, 341, 341, 393, 393, 395, 395, 413, 413, 421, 421, 505, 505, 507, 507, 519, 519, 520, 520, 546, 546, 558, 558, 829, 829, 831, 831, 867, 867, 899, 899, 910, 910, 915, 915, 973, 973, 1000, 1000], "q = (1/2, 1/2, 0)": [69, 69, 69, 69, 89, 89, 89, 89, 119, 119, 119, 119, 154, 154, 154, 154, 190, 190, 190, 190, 209, 209, 209, 209, 224, 224, 224, 224, 232, 232, 232, 232, 262, 262, 262, 262, 280, 280, 280, 280, 309, 309, 309, 309, 330, 330, 330, 330, 395, 395, 395, 395, 421, 421, 421, 421, 507, 507, 507, 507, 518, 518, 518, 518, 550, 550, 550, 550, 829, 829, 829, 829, 885, 885, 885, 885, 913, 913, 913, 913, 985, 985, 985, 985]}, "dispersion_cm-1": {"(ζ, 0, 0)": {"ζ = 0": [0, 0, 0, 29, 45, 48, 70, 76, 97, 115, 123, 129, 132, 134, 144, 146, 146, 176, 183, 194, 195, 198, 200, 210, 217, 222, 227, 233, 235, 247, 249, 249, 251, 259, 268, 270, 283, 290, 295, 297, 300, 303, 304, 311, 314, 317, 341, 385, 399, 399, 402, 407, 409, 415, 423, 428, 496, 505, 511, 514, 516, 516, 519, 525, 535, 549, 550, 553, 828, 829, 830, 833, 868, 878, 907, 908, 908, 909, 922, 932, 950, 968, 980, 985], "ζ = 1/4*": [13, 25, 27, 51, 55, 63, 72, 82, 97, 112, 125, 133, 134, 138, 143, 144, 157, 176, 178, 192, 199, 200, 200, 202, 208, 214, 220, 225, 231, 243, 246, 248, 255, 262, 265, 266, 280, 292, 293, 295, 303, 307, 310, 314, 315, 318, 353, 386, 400, 401, 404, 404, 408, 416, 419, 425, 497, 503, 513, 516, 516, 516, 521, 524, 536, 550, 550, 551, 827, 828, 831, 833, 869, 876, 907, 908, 908, 909, 923, 930, 954, 966, 981, 984], "ζ = 5/12*": [-14, 14, 40, 55, 70, 74, 76, 87, 106, 119, 122, 132, 136, 143, 145, 147, 165, 172, 174, 184, 194, 199, 202, 203, 203, 211, 213, 216, 226, 231, 244, 246, 259, 261, 267, 267, 284, 288, 296, 298, 304, 306, 310, 313, 317, 319, 369, 383, 398, 400, 403, 405, 412, 416, 417, 420, 498, 500, 515, 515, 515, 516, 522, 524, 540, 545, 550, 551, 827, 828, 832, 833, 872, 874, 908, 908, 909, 909, 924, 927, 958, 962, 982, 983], "ζ = 1/2": [-9, -9, 48, 48, 74, 74, 83, 83, 112, 112, 129, 129, 143, 143, 144, 144, 169, 169, 177, 177, 196, 196, 202, 202, 206, 206, 215, 215, 227, 227, 245, 245, 261, 261, 267, 267, 286, 286, 298, 298, 305, 305, 311, 311, 318, 318, 377, 377, 399, 399, 404, 404, 416, 416, 416, 416, 499, 499, 515, 515, 516, 516, 523, 523, 543, 543, 550, 550, 827, 827, 832, 832, 873, 873, 908, 908, 909, 909, 926, 926, 960, 960, 982, 982]}, "(0, ζ, 0)": {"ζ = 0": [-30, 0, 0, 0, 29, 45, 48, 70, 76, 115, 124, 129, 132, 134, 142, 146, 153, 176, 184, 185, 194, 195, 198, 200, 217, 222, 227, 227, 233, 235, 247, 249, 250, 259, 270, 283, 290, 295, 297, 300, 303, 304, 311, 311, 314, 332, 341, 365, 385, 399, 405, 407, 409, 415, 416, 428, 496, 501, 505, 511, 516, 519, 525, 528, 549, 550, 553, 560, 827, 828, 830, 833, 866, 868, 878, 908, 908, 909, 932, 934, 950, 968, 980, 1017], "ζ = 1/4*": [-26, 17, 49, 54, 69, 90, 94, 100, 109, 112, 121, 135, 136, 150, 153, 157, 159, 174, 181, 183, 194, 196, 201, 210, 215, 216, 219, 220, 224, 235, 242, 243, 252, 261, 262, 265, 291, 293, 300, 301, 306, 306, 306, 312, 327, 331, 343, 354, 383, 399, 400, 408, 409, 412, 414, 427, 500, 503, 505, 514, 516, 519, 520, 523, 549, 550, 555, 560, 828, 828, 830, 833, 866, 868, 884, 907, 909, 909, 924, 925, 960, 979, 980, 1012], "ζ = 1/2": [43, 43, 62, 62, 92, 92, 105, 105, 127, 127, 134, 134, 167, 167, 171, 171, 173, 173, 185, 185, 197, 197, 203, 203, 213, 213, 214, 214, 226, 226, 242, 242, 243, 243, 259, 259, 287, 287, 300, 300, 305, 305, 316, 316, 332, 332, 341, 341, 393, 393, 395, 395, 413, 413, 421, 421, 505, 505, 507, 507, 519, 519, 520, 520, 546, 546, 558, 558, 829, 829, 831, 831, 867, 867, 899, 899, 910, 910, 915, 915, 973, 973, 1000, 1000]}, "(0, 0, ζ)": {"ζ = 0": [-30, 0, 0, 0, 45, 48, 58, 70, 76, 115, 123, 129, 133, 134, 142, 144, 146, 176, 183, 184, 195, 198, 200, 217, 222, 227, 227, 230, 233, 235, 247, 249, 257, 259, 268, 283, 288, 295, 297, 300, 303, 304, 306, 311, 314, 317, 332, 378, 385, 399, 399, 409, 415, 416, 416, 428, 501, 505, 511, 516, 516, 519, 521, 525, 528, 549, 550, 564, 827, 830, 833, 841, 866, 868, 881, 908, 908, 922, 932, 934, 950, 968, 980, 987], "ζ = 1/4*": [-26, -12, 36, 62, 65, 73, 79, 90, 95, 107, 113, 116, 124, 134, 136, 142, 147, 156, 169, 189, 193, 203, 205, 208, 213, 217, 222, 235, 235, 242, 247, 247, 249, 272, 275, 275, 279, 286, 294, 294, 294, 294, 314, 314, 316, 322, 335, 357, 401, 401, 408, 414, 415, 416, 424, 429, 500, 502, 513, 515, 521, 521, 527, 530, 530, 538, 555, 557, 831, 835, 837, 844, 870, 872, 884, 906, 915, 927, 929, 935, 947, 959, 975, 982], "ζ = 11/24*": [-53, -49, 45, 53, 77, 83, 88, 89, 111, 114, 119, 123, 126, 136, 142, 144, 153, 153, 170, 177, 189, 191, 192, 195, 204, 211, 229, 230, 237, 239, 246, 247, 256, 257, 274, 279, 285, 286, 292, 293, 293, 299, 312, 316, 320, 325, 336, 336, 403, 403, 414, 414, 420, 421, 429, 432, 497, 498, 515, 516, 528, 528, 529, 531, 536, 542, 543, 549, 834, 835, 845, 846, 875, 876, 890, 895, 923, 925, 939, 939, 942, 945, 974, 976], "ζ = 1/2": [-52, -52, 49, 49, 80, 80, 88, 88, 113, 113, 123, 123, 129, 129, 143, 143, 153, 153, 173, 173, 190, 190, 194, 194, 207, 207, 230, 230, 237, 237, 246, 246, 256, 256, 276, 276, 286, 286, 293, 293, 296, 296, 314, 314, 323, 323, 336, 336, 403, 403, 414, 414, 420, 420, 431, 431, 498, 498, 516, 516, 529, 529, 530, 530, 539, 539, 546, 546, 834, 834, 846, 846, 876, 876, 893, 893, 925, 925, 940, 940, 942, 942, 974, 974]}}, "density_of_states": {"bin_width_cm-1": 100, "percent_of_modes": [8, 18, 22, 10, 10, 13, 0, 0, 9, 10, 0], "percent_imaginary": 0.8}, "mean_frequency_cm-1": null, "zero_point_energy_meV_per_atom": null, "vibrational_entropy_J_per_K_mol_atoms": null, "isochoric_heat_capacity_J_per_K_mol_atoms": null}, "structure": {"cell": {"a": 9.698, "b": 7.015, "c": 5.345}, "sites": [["Ca", "4a", 0, 0, 0], ["Ca", "4c", 0.151, 0.25, 0.4904], ["Si", "4c", 0.3211, 0.25, 0.9917], ["O", "4c", 0.1527, 0.25, 0.9492], ["O", "4c", 0.3653, 0.25, 0.2892], ["O", "8d", 0.1181, 0.5609, 0.356]], "relaxed_in": "r²SCAN", "starting_structure": "a calculated one from the Materials Project"}, "ground_state": {"method": "r²SCAN", "program": "our DFT code", "energy_above_hull_meV_per_atom": 40, "magnetic_order": "none"}, "notes_on_the_results": {"notes": ["There are imaginary modes at 4 of the 8 wavevectors that were calculated. The lowest calculated mode is 53i cm⁻¹ at q = (1/2, 0, 1/2). It has 48% of its kinetic energy on Ca and 46% on O. O moves furthest. So the crystal would distort at 0 K, unless zero-point motion prevents it. Heat can make such a structure stable, which harmonic phonons can't show.", "The sums over the modes don't count as values, since they need every mode to be real. With every imaginary mode, which is 0.8% of all, taken as a real one of the same size, the sums over the zone give a mean frequency of 402 cm⁻¹, a zero-point energy of 74.7 meV per atom, and at 298 K an entropy of 19.8 and a heat capacity of 18.1 J/(K·mol of atoms). The lowest gap in the spectrum runs from 440 to 492 cm⁻¹.", "The remaining notes are on the crystal's structure and ground state.", "The crystal lies 40 meV per atom above another structure of this formula, a measured one (COD 9014595) in space group Pnma too but with its atoms arranged differently."]}, "run_times": {"this_property": ["Our DFT code, r²SCAN single point (28 atoms, 32 k-points): 26 s on 4 vCPUs (AMD EPYC).", "Our DFT code, r²SCAN single point, 114 runs: from 8 s (28 atoms, 32 k-points) to 22 s (56 atoms, 16 k-points) on 16 vCPUs (AMD EPYC), summing to 29 min.", "Our DFT code, r²SCAN DFPT permittivity and Born charges with their ground state (28 atoms, 36 k-points, further k-points of its own for the field's response): 17 s on 16 vCPUs (AMD EPYC).", "phonopy, phonon spectrum and thermal properties from given force constants (28 atoms): 14 s on 4 vCPUs (Intel Xeon).", "phonopy, phonon density of states from given force constants (28 atoms): 4 s on 4 vCPUs (Intel Xeon).", "phonopy, phonon dispersion from given force constants (28 atoms): 3 s on 4 vCPUs (Intel Xeon).", "Together these used 7.8 vCPU-hours."]}}